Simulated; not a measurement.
{"formula": "CsRbB2Br8", "space_group": "P-3", "property": "effective masses", "method": {"name": "r²SCAN+rVV10 without spin–orbit coupling or phonons, as the bare bands' conductivity masses, averaged over each edge's carriers at 300 K", "program": "The DFT code and BoltzTraP2 26.3.1", "known_error": "We have no test on bands as narrow as its holes', whose masses depend strongly on the functional, and whose real carriers often hop as small polarons, while in our tests the electrons' masses of 12 semiconductors were 8% off HSE06's."}, "notes": ["A carrier's mass is the harmonic mean over directions.", "The distance to the next band is the least at one k-point, among the states within 0.1 eV of the edge.", "Spin–orbit coupling splits a degenerate valence top, and can make the holes' density-of-states mass lighter.", "The remaining notes are on the crystal's structure and ground state.", "The gap of a halide in r²SCAN+rVV10 is typically 25 to 35% too narrow, by our tests."], "values": {"electron_mass_mₑ": 0.53, "electron_masses_by_direction_mₑ": {"in the ab plane": 0.51, "along c": 0.58}, "electron_density_of_states_mass_mₑ": 0.49, "effective_density_of_conduction_states_at_300_K_per_cm3": 8.7e+18, "conduction_bottom_at": "Γ", "distance_to_the_next_conduction_band_eV": 0.16, "hole_mass_mₑ": 6.6, "hole_masses_by_direction_mₑ": {"in the ab plane": 5.3, "along c": 14}, "hole_density_of_states_mass_mₑ": 9.5, "effective_density_of_valence_states_at_300_K_per_cm3": 7.3e+20, "valence_top_at": "A", "distance_to_the_next_valence_band_eV": 0.0}, "structure": {"cell": {"a": 6.61, "c": 10.296}, "sites": [["Cs", "1a", 0, 0, 0], ["Rb", "1b", 0, 0, 0.5], ["B", "2d", "1/3", "2/3", 0.2233], ["Br", "2d", "1/3", "2/3", 0.0275], ["Br", "6g", 0.02, 0.408, 0.2877]], "relaxed_in": "r²SCAN+rVV10", "starting_structure": "a calculated one from the Alexandria database"}, "ground_state": {"method": "r²SCAN+rVV10", "program": "dft", "energy_above_hull_meV_per_atom": 14, "magnetic_order": "none"}, "notes_on_the_results": {"notes": ["Two bands meet at the valence top, to within 5 meV."]}, "run_times": {"this_property": ["r²SCAN+rVV10 single point with band energies, 5 runs (12 atoms, 24 k-points): from 8 s (bands at 35 k-points) to 14 s (bands at 320 k-points) on 16 vCPUs, summing to 55 s.", "BoltzTraP2, band interpolation and Boltzmann transport (12 atoms, 9 bands, 490 irreducible k-points): 5 s on 4 vCPUs (AMD EPYC).", "Together these used 15 vCPU-minutes."]}}